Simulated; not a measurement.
{"formula": "La3Ag", "space_group": "P4/mmm", "property": "surface energy and work function", "of": {"face": "(1 0 0)", "terminations": ["2 La, with LaAg at 1.91 Å beneath it as cut", "LaAg, with 2 La at 1.91 Å beneath it as cut"]}, "method": {"name": "r²SCAN on a slab", "program": "dft", "known_error": "In our r²SCAN tests on four faces of Fe and Ni, work functions were 0.25 to 1.0 eV too low, and Fe's mean surface energy matched measurement; other magnets' are untested."}, "notes": ["The slab was started in the crystal's magnetic order, and no other was tried at the face.", "The surface stress is rough: in our test on one face of a metal, it went from 0.8 to 1.9 N/m with the mesh and the thickness.", "The cut breaks 20.7 La–La (3.71 to 3.82 Å) and 11.9 La–Ag (3.29 Å) bonds per nm², for the two new faces together.", "The slab's two sides differ, so its energy and stress are their means, and any pair of numbers is in the order of the terminations.", "The slab is bare and stoichiometric. A learned potential (PET-OMat) chose its cut and starting positions, from which r²SCAN relaxed it, with its middle held. A reconstruction may have been missed, and no other thickness was tried."], "caution": "Some of these results are doubtful; see the notes after them.", "structure": {"cell": {"a": 3.822, "c": 8.832}, "sites": [["La", "1a", 0, 0, 0], ["La", "2h", 0.5, 0.5, 0.2871], ["Ag", "1b", 0, 0, 0.5]], "relaxed_in": "r²SCAN", "starting_structure": "a calculated one from the Alexandria database", "slab": {"atoms": 12, "thickness_A": 11.5, "surface_cell": {"a": 3.82, "b": 8.83, "gamma": 90.0}}}, "values": {"mean_surface_energy_J_per_m2": 0.85, "work_function_eV": [2.81, 3.06], "mean_tensile_surface_stress_averaged_over_directions_N_per_m": 0.7, "outer_atoms_move_out_from_slab_middle_A": [{"La": -0.11}, {"La": -0.07, "Ag": -0.08}]}, "ground_state": {"method": "r²SCAN", "program": "dft", "energy_above_hull_meV_per_atom": 20, "magnetic_order": "ferromagnetic", "kind_of_order_is_decided_in_this_method": false}, "notes_on_the_results": {"notes": ["Those differ slightly, which adds to the error of any difference between the runs, and can by itself fail a check.", "Another cut of this face gives 0.87 J/m².", "The remaining notes are on the crystal's structure and ground state.", "The magnetic order is undecided, since the lowest states are too close to rank with confidence. DFT often gives a metal weak moments that the real one lacks, so this one's may not be real."]}, "run_times": {"this_property": ["The learned potential PET-OMat, first guess at the structure, which DFT may not use (4 atoms): 6 s on 4 vCPUs (Intel Xeon).", "The learned potential PET-OMat, screening and relaxations of candidate slabs, 3 runs (at most 96 atoms): from 22 s (1 face) to 2.2 min (14 faces) on 16 vCPUs (Intel Xeon), summing to 3.1 min.", "r²SCAN relaxation in a fixed cell, 3 runs (spin-polarised, cell with vacuum): from 3.0 min (24 atoms, 30 k-points, 6 steps) to 4.6 min (12 atoms, 50 k-points, 5 steps) on 16 vCPUs, summing to 11 min.", "r²SCAN single point, 5 runs (spin-polarised): from 53 s (8 atoms, 1,020 k-points) to 3.2 min (24 atoms, 60 k-points, cell with vacuum) on 16 vCPUs, summing to 9.3 min.", "r²SCAN single point, 3 runs (4 atoms, spin-polarised): from 74 s (1,800 k-points) to 3.8 min (1,725 k-points) on 4 vCPUs (Intel Xeon), summing to 7.3 min.", "r²SCAN relaxation in a fixed cell (8 atoms, 100 k-points, spin-polarised, cell with vacuum, 3 steps): 2.0 min on 16 vCPUs (AMD EPYC).", "Together these used 7.4 vCPU-hours.", "These runs were for 4 cuts of its faces together."]}}